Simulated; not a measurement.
{"formula": "Ce2TcNi3Si4", "space_group": "P-4m2", "property": "Bader charges", "method": {"name": "r²SCAN, with Bader's analysis of the density", "program": "our DFT code", "known_error": "In our tests on over 100 crystals, our DFT code's and VASP's mean charges of an element differed by 0.01 e in the median, and by about 0.3 e at most, in perchlorates, where our DFT code's match a calculation with all the electrons."}, "notes": ["Sites are numbered by element in the order of the structure's list, and are given only where an element's atoms differ by 0.05 e or more.", "A Bader charge is not an oxidation state: in a salt it's usually smaller, and in an alloy it also counts how the atoms share the space.", "Our own script averages the atoms' charges, and gives any maximum of the density on a bond between two like atoms of a non-metal or metalloid to those atoms.", "Electrons between the atoms, as in an electride, count as an atom's unless the density has a maximum there.", "The remaining notes are on the crystal's structure and ground state.", "r²SCAN leaves the 4f electron of trivalent Ce at the Fermi level, which can make an insulator a metal. A partly filled 4f shell has several states in r²SCAN, and a calculation can end in one that is up to 0.1 eV per atom above the lowest.", "r²SCAN can give a metal moments that are too large, or that the real one lacks, and can choose the wrong order."], "caution": "The crystal's structure or ground state is in some doubt; see the notes after the results.", "structure": {"cell": {"a": 4.058, "c": 9.574}, "sites": [["Ce", "2g", 0, 0.5, 0.2562], ["Tc", "1a", 0, 0, 0], ["Ni", "1b", 0.5, 0.5, 0], ["Ni", "2g", 0, 0.5, 0.6199], ["Si", "1c", 0.5, 0.5, 0.5], ["Si", "1d", 0, 0, 0.5], ["Si", "2g", 0, 0.5, 0.8685]], "relaxed_in": "r²SCAN", "starting_structure": "a calculated one from the Alexandria database"}, "values": {"mean_charges_e": {"Ce": 1.52, "Tc": -0.75, "Ni": -0.72, "Si": -0.03}, "charges_of_unlike_sites_e": {"Ni1": -0.45, "Ni2": -0.86, "Si1": 0.03, "Si2": 0.03, "Si3": -0.1}, "mean_basin_volumes_Å3": {"Ce": 18.7, "Tc": 18.5, "Ni": 14.4, "Si": 14.7}}, "ground_state": {"method": "r²SCAN", "program": "our DFT code", "energy_above_hull_meV_per_atom": 0, "magnetic_order": "ferromagnetic", "kind_of_order_is_decided_in_this_method": false}, "notes_on_the_results": {"notes": ["The remaining notes are on the crystal's structure and ground state.", "The magnetic order is undecided, since the lowest states are too close to rank with confidence."]}, "run_times": {"this_property": ["Our DFT code, r²SCAN single point with Bader charges (10 atoms, 576 k-points, spin-polarised): 2.2 min on 16 vCPUs (Intel Xeon)."]}}